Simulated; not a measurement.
{"formula": "SrLa2Ir", "space_group": "R-3m", "property": "optical response and colour of a metal", "method": {"name": "r²SCAN", "program": "dft", "known_error": "In our tests on 21 metals, its reflectance near 633 nm missed the measured one by 4 percentage points in the median, but by 19 to 28 in copper, TiN and AuAl₂, and in an earlier test by 38 in VN."}, "notes": ["The spectrum is that of independent particles, without local fields or spin–orbit coupling. The free electrons' damping isn't calculated, but taken as 0.1 eV. The transitions between bands are smeared by 0.1 eV, and their lifetimes, which would smooth peaks and dips, are left out.", "A reflectance is a flat surface's at normal incidence, and the colour is that of its mirror reflection in daylight. They and ε are means over polarisations. The film is free-standing and has that mean ε, and the sunlight is AM1.5G. The sphere is far smaller than the wavelength, and a value for a range is a mean over photon energy. The dip is the lowest clear local minimum from 390 to 750 nm, and its place is only rough.", "These are the figures of the magnetic order that is given, and can change much with that order. The plasma energy and colour can be far off if the moments are false. r²SCAN misplaces the f levels of La, so the transitions from or to them are unreliable.", "The lowest plasmon is taken as the first energy at which ε₁ rises through zero with an ε₂ under 2, or under 5 if that zero is sharp. The strongest peak of energy loss can lie far higher. Over 8 eV ε₁ often grazes zero, so the plasmon can be many eV wide, and another zero could have counted. Its energy hasn't been tested against measurement."], "caution": "The crystal's structure or ground state is in some doubt; see the notes after the results.", "values": {"unscreened_plasma_energy_of_free_electrons_eV": 2.83, "least_unscreened_plasma_energy_over_polarisations_eV": 2.74, "polarisation_of_plasmon_and_onset": "none, as they are those of the mean ε", "lowest_plasmon_eV": 9.89, "interband_onset_eV": null, "reflectance_percent": {"450 nm": 29, "550 nm": 39, "633 nm": 59, "650 nm": 61}, "permittivity_at_633_nm": {"ε1": -5.5, "ε2": 6.9}, "dip_in_reflectance": {"wavelength_nm": 430, "reflectance_percent": 29}, "interband_ε2": {"0.5 eV": 55, "0.75 eV": 49, "1 eV": 32, "1.25 eV": 23, "1.5 eV": 17, "2 eV": 6.4, "3 eV": 6.8, "5 eV": 5.1}, "plasmonic_quality_−ε1/ε2_at_633_nm": 0.8, "colour_CIELAB": {"L*": 71, "a*": 12, "b*": 16, "C*": 20}, "sunlight_absorbed_by_an_opaque_piece_percent": 44, "daylight_through_a_10_nm_film_percent": 55, "width_of_hyperbolic_range_eV": 0.0, "absorption_of_a_small_sphere_in_water_um2_per_um3": {"400 to 700 nm": 30, "700 to 1350 nm": 7.0}, "mean_interband_ε2_from_800_to_2500_nm": 34}, "structure": {"cell": {"a": 4.254, "c": 31.107}, "sites": [["Sr", "3a", 0, 0, 0], ["La", "6c", 0, 0, 0.2146], ["Ir", "3b", 0, 0, 0.5]], "relaxed_in": "r²SCAN", "starting_structure": "a calculated one from the Alexandria database"}, "ground_state": {"method": "r²SCAN", "program": "dft", "energy_above_hull_meV_per_atom": 19, "magnetic_order": "ferromagnetic", "kind_of_order_is_decided_in_this_method": false}, "notes_on_the_results": {"notes": ["The free electrons' plasma energy is 2.83 eV (2.7 across c and 3.0 along c). The mean ε₁ first rises through zero at 2.42 eV, but with an ε₂ of 5.9 that is too damped to count as a plasmon. The lowest zero that is sharp, or has little loss, is the plasmon at 9.89 eV.", "Up to 8 eV, the mean ε₂ of the transitions between bands has local peaks of 9.6 at 3.5 eV and 3.9 at 6.8 eV. It is already over 1 at 0.3 eV, the lowest energy that is looked at, so no onset is given. A clear window, in which it stays under 1 just above the plasmon, is looked for only where the plasmon lies under 5 eV.", "At 633 nm, depending on the polarisation, it reflects 60% across c and 56% along c, a contrast of 3 points by the unrounded values.", "Between 0.5 and 5 eV, a small sphere of it in water absorbs with its most prominent peak at 2.16 eV, where its cross-section for each volume is 40 μm² per μm³ and ε is −1.7 + 4.5i for the polarisation that absorbs most. By 5 eV that cross-section has risen further, to 100. The sphere's plasmon needs ε₁ near −3.5 and a small ε₂.", "From 3.44 eV to 3.78 eV, ε₁ is negative for one polarisation and positive for another, and that is the widest of several such stretches. But to count as hyperbolic it has to be larger in size than ε₂ in both, and no such range is 0.05 eV wide. Within that stretch it comes nearest at 3.68 eV, where ε is −1.1 + 8.4i across c and 1.7 + 11i along c.", "The remaining notes are on the crystal's structure and ground state.", "Another structure of this formula, one from Alexandria in space group R3m, lies 19 meV per atom below the crystal.", "DFT often gives a metal weak moments that the real one lacks, so this one's may not be real."]}, "run_times": {"this_property": ["r²SCAN single point with independent-particle optics (4 atoms, 1,728 k-points, 103 bands, k·p interpolation between the k-points, spin-polarised): 78 s on 16 vCPUs (AMD EPYC)."]}}